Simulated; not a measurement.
{"formula": "Sb6O7(SO4)2", "space_group": "Ccc2", "property": "Bader charges", "method": {"name": "r²SCAN, with Bader's analysis of the density", "program": "our DFT code", "known_error": "In our tests on over 100 crystals, our DFT code's and VASP's mean charges of an element differed by 0.01 e in the median, and by about 0.3 e at most, in perchlorates, where our DFT code's match a calculation with all the electrons."}, "notes": ["Sites are numbered by element in the order of the structure's list, and are given only where an element's atoms differ by 0.05 e or more.", "A Bader charge is not an oxidation state: in a salt it's usually smaller, and in an alloy it also counts how the atoms share the space.", "Our own script averages the atoms' charges, and gives any maximum of the density on a bond between two like atoms of a non-metal or metalloid to those atoms.", "The values leave out spin–orbit coupling.", "The remaining notes are on the crystal's structure and ground state.", "The gap in r²SCAN is typically 20 to 30% too narrow, by our tests."], "values": {"mean_charges_e": {"Sb": 2.05, "O": -1.36, "S": 4.04}, "charges_of_unlike_sites_e": {"Sb1": 2.07, "Sb2": 2.01, "Sb3": 2.06, "O1": -1.3, "O2": -1.29, "O3": -1.43, "O4": -1.42, "O5": -1.28, "O6": -1.43, "O7": -1.4, "O8": -1.3}, "mean_basin_volumes_Å3": {"Sb": 18.8, "O": 14.6, "S": 3.6}}, "structure": {"cell": {"a": 12.192, "b": 18.908, "c": 5.911}, "sites": [["Sb", "8d", 0.0905, 0.2084, 0], ["Sb", "8d", 0.1081, 0.0663, 0.366], ["Sb", "8d", 0.1901, 0.4343, 0.9782], ["O", "4a", 0, 0, 0.225], ["O", "8d", 0.0075, 0.1656, 0.2669], ["O", "8d", 0.0566, 0.2863, 0.5877], ["O", "8d", 0.077, 0.414, 0.5368], ["O", "8d", 0.1531, 0.1025, 0.046], ["O", "8d", 0.1906, 0.332, 0.3209], ["O", "8d", 0.2175, 0.3463, 0.7245], ["O", "8d", 0.24, 0.0012, 0.2562], ["S", "8d", 0.1328, 0.3458, 0.5343]], "relaxed_in": "r²SCAN", "starting_structure": "a measured one from the Crystallography Open Database"}, "ground_state": {"method": "r²SCAN", "program": "our DFT code", "energy_above_hull_meV_per_atom": 0, "magnetic_order": "none"}, "run_times": {"this_property": ["Our DFT code, r²SCAN single point with Bader charges (46 atoms, 72 k-points): 62 s on 16 vCPUs (AMD EPYC)."]}}